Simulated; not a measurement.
{"formula": "Zr2CoAl3", "space_group": "R-3m", "property": "magnetocrystalline anisotropy and orbital moments", "method": {"name": "r²SCAN with spin–orbit coupling, in the projected form, by second variation, summed by tetrahedra", "program": "dft", "known_error": "On 20 ferromagnetic metals in our tests, given their measured structures and orders, it had the measured easy direction for 16 and the anisotropy constant within a factor of two for 10, but another order can reverse its sign. r²SCAN has no unique form for spins that can tilt. On 60 random magnets with small cells, in the DFT code but with smearing, older PAW data and coarser k-meshes, the spin–orbit part in its multicollinear form, which we trust less, differed from the projected form's by a median of 21%, and had the other sign for 6. In the projected form, second variation came within 10% of self-consistent runs for 56 of the 58 of those that had both."}, "notes": ["The anisotropy is for 0 K, and includes the dipolar energy. We haven't tested the orbital moments against measurements.", "The remaining notes are on the crystal's structure and ground state.", "r²SCAN puts the magnetic metals Cr, Fe and Co too low in energy beside many of their compounds, so one that has been made can seem unstable, most of all where that element is among its competing phases.", "A non-collinear magnetic order, of which none was calculated, may be lower.", "r²SCAN can give a metal moments that are too large, or that the real one lacks, and can choose the wrong order."], "values": {"anisotropy_constant_MJ_per_m3": 0.025, "anisotropy_energy_meV_per_magnetic_atom": 0.016, "easy_axis": "[0.50 1 −0.22]", "hard_axis": "[0.50 1 0.58]", "direction_is_clear_of_the_k_point_error": true, "orbital_moments_μB": {"spins along [0.50 1 −0.22]": {"Zr": -0.005, "Co": 0.081}, "spins along a": {"Zr": 0.0, "Co": 0.082}}}, "structure": {"cell": {"a": 5.247, "c": 12.611}, "sites": [["Zr", "6c", 0, 0, 0.3733], ["Co", "3a", 0, 0, 0], ["Al", "9d", 0.5, 0, 0.5]], "relaxed_in": "r²SCAN", "starting_structure": "a calculated one from the Materials Project"}, "ground_state": {"method": "r²SCAN", "program": "dft", "energy_above_hull_meV_per_atom": 16, "magnetic_order": "antiferromagnetic"}, "notes_on_the_results": {"notes": ["In the calculated order, spins are opposed in 1/3 of the Co–Co pairs at 5.18 Å and in 2/3 at 5.25 Å. The real crystal's pattern can be another.", "Spin–orbit coupling is added to the collinear state by second variation. In r²SCAN the spin moments within atomic spheres are Co ±1.54 μB.", "The easiest direction is [0.50 1 −0.22]. Spins along a cost 0.0157 meV per magnetic atom more, and along [0.50 1 0.58], the hardest, 0.0506. The barrier between the first two is K = 0.0250 MJ/m³, to within about 0.0122 from the k-points and how they are summed. The order has less symmetry than the crystal, and this is for the domain whose spins are reversed by the shortest step along [1 2 −1] and kept by that along [211].", "In meV per magnetic atom, the energy along a less that along [0.50 1 −0.22] is made of +0.0055 from spin–orbit coupling in second variation with smearing, +0.0153 from removing the smearing and −0.0051 from the dipolar fields between the atoms (without a sample's shape). Half the change in each element's spin–orbit energy is Zr +0.0059, Co −0.0021, Al −0.0011. That splits what two elements cause together equally between them, and would add up to the first part if second order were exact. Here the shares add up to +0.0027, which is far from it, so they are at best a rough guide to which element causes the anisotropy.", "Orbital moments are means over a site's atoms, projected on orthogonalised (Löwdin) atomic orbitals, in second variation, and positive where parallel to the atom's spin.", "The dipolar part is summed over the spin density of the run without spin–orbit coupling. It leaves out each atom's field on itself, taking an atom to be all the points that lie nearest to it. With touching spheres as the atoms, it would be −0.0054 meV per magnetic atom, in place of −0.0051.", "In its projected form, r²SCAN sees the spin density only along the direction that is being tested, so a tilt of the spins away from that direction has no exchange field.", "The finest k-mesh has 1,568 points. The directions' energies are summed on it by tetrahedra, which have no smearing but converge more slowly with the k-mesh. The density, the spin and orbital moments and the elements' shares have a Gaussian smearing of 0.1 eV. The PAW data and the cutoff, of 561 eV, are the defaults of the DFT code.", "The remaining notes are on the crystal's structure and ground state.", "Another structure of this formula, one from Alexandria in space group P6_3/mmc, lies 12 meV per atom below the crystal."]}, "run_times": {"this_property": ["r²SCAN single point (12 atoms, 196 k-points, spin-polarised): 22 s on 4 vCPUs (Intel Xeon).", "NumPy and SciPy, dipolar sum over the spin density: 6 s on 4 vCPUs (Intel Xeon).", "r²SCAN single point with force-theorem magnetic anisotropy, continued from the converged state (12 atoms, 196 k-points, 1,568-point k-mesh for the non-self-consistent bands, spin-polarised): 4.7 min on 4 vCPUs (Intel Xeon).", "Together these used 21 vCPU-minutes."]}}